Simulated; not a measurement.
{"formula": "Ba4AsPBr2", "space_group": "P2/m", "property": "refractive index and optical absorption", "method": {"name": "r²SCAN+rVV10 by independent particles, moved to HSE06's gap, without excitons, local fields, phonons or spin–orbit coupling", "program": "dft", "known_error": "In our tests on 54 crystals with direct gaps over 1.2 eV, it missed the refractive index measured below the gap by 3% on average, while Abbe numbers were about a quarter too high, and absorption near the edge was often only half the measured."}, "notes": ["The onsets share the error of HSE06's gap. In our tests on 150 semiconductors to which it gave 1 to 4 eV, HSE06 missed the measured gap by 0.3 eV on average, and was up to about 1 eV too narrow in ionic ones.", "The remaining notes are on the crystal's structure and ground state.", "The gap in r²SCAN+rVV10 is typically 20 to 30% too narrow, by our tests."], "values": {"refractive_index_at_long_wavelengths": 2.34, "electronic_permittivity": 5.49, "refractive_index_at_589_nm": 2.7, "refractive_index_at_589_nm_by_polarisation": {"perpendicular to the ab plane": 2.68, "along b": 2.71, "along a": 2.71}, "birefringence_at_long_wavelengths": 0.024, "birefringence_at_589_nm": 0.039, "abbe_number": null, "onset_of_direct_absorption_at_1_per_μm_eV": 1.81, "onset_above_band_gap_eV": 0.05, "onset_of_direct_absorption_at_10_per_μm_eV": 2.49, "direct_absorption_at_589_nm_per_μm": 6.5, "efficiency_of_an_ideal_solar_cell_0.5_μm_thick_by_direct_absorption_percent": 26.1}, "structure": {"cell": {"a": 8.172, "b": 4.717, "c": 8.235, "beta": 109.32}, "sites": [["Ba", "2m", 0.2642, 0, 0.783], ["Ba", "2n", 0.2429, 0.5, 0.2185], ["As", "1a", 0, 0, 0], ["P", "1e", 0.5, 0.5, 0], ["Br", "1f", 0, 0.5, 0.5], ["Br", "1g", 0.5, 0, 0.5]], "relaxed_in": "r²SCAN+rVV10", "starting_structure": "a calculated one from the Alexandria database"}, "ground_state": {"method": "r²SCAN+rVV10", "program": "dft", "energy_above_hull_meV_per_atom": 1, "magnetic_order": "none"}, "notes_on_the_results": {"notes": ["Every transition is moved up by 0.44 eV, which makes the least direct gap 1.77 eV, as in HSE06. That is also its band gap, to within 0.02 eV.", "The transition across r²SCAN+rVV10's least direct gap, at Γ, is weak: its Kane energy 2|p|²/m is 0.34 eV, as a mean over polarisations. The first transition at that point whose mean Kane energy is 1 eV or more lies 0.89 eV higher.", "Some polarisation reaches 1 per μm at 1.79 eV, and at 1.91 eV all of them do, a spread of 0.12 eV. The first polarisation lies along b and the last perpendicular to the ab plane, 90° apart.", "Up to 9 eV, the mean ε₂, smoothed by 0.1 eV, has peaks of 4.0 at 2.9 eV, 4.9 at 4.0 eV and 6.6 at 6.7 eV.", "Light of 589 nm lies above the direct gap, so the index there is the real part of a complex one, which we haven't tested and which can change fast with the wavelength. The mean index doesn't rise from 656 nm to 486, where it is 2.76 and 2.76, so it has no Abbe number.", "Sunlight (AM1.5G) offers 20.6 mA/cm² above the band gap of 1.76 eV, of which a film 500 nm thick on a mirror, with no reflection at its front, absorbs 19.4. With only the radiative loss of a perfect absorber with that gap, a film's efficiency would be 26.1%."]}, "run_times": {"this_property": ["HSE06 single point with band energies (8 atoms, 54 k-points, bands at 7 k-points): 11 s on 16 vCPUs (AMD EPYC).", "r²SCAN+rVV10 single point with independent-particle optics (8 atoms, 54 k-points, 108 bands, k·p interpolation between the k-points): 56 s on 4 vCPUs (Intel Xeon).", "r²SCAN+rVV10 single point with independent-particle optics (8 atoms, 54 k-points, 1 k-point for the optics, 35 empty bands): 34 s on 4 vCPUs (Intel Xeon).", "Together these used 8.9 vCPU-minutes."]}}